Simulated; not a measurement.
{"formula": "LaYCo2Ge2C", "space_group": "Cm", "property": "orbital make-up of the electronic states", "method": {"name": "r²SCAN, with Löwdin's projections of the states", "program": "our DFT code", "known_error": "In our tests on 61 crystals, our DFT code and VASP agreed within 0.05 eV on a centre and 1 point on a share nine times in ten, but another choice of orbitals often changes a share by 10 to 60% of itself, and typically moves a centre by 0.1 eV, or by 0.3 for an early metal's d and 0.7 for a metal's p."}, "notes": ["Our DFT code projects the states on free atoms' orbitals, made orthogonal by Löwdin's method, and our own script averages over energy, so counts and shares are approximate.", "A shell's centre is the mean energy of the middle 80% of its filled states, over all its element's atoms, and its marks are the means around their 10% and 90% points. Its count includes its share of the bonds, so a formally empty shell has one too.", "Energies are from the Fermi level, and states are counted down to −12 eV, or −17 for La 5d, Y 4d, Ge 4s, Ge 4p and C 2p. A shell may have gaps between its marks, so its centre is a mean and needn't be a level. Weight in a distant band can pull a mark far out, and the centre too.", "Densities of states are of both spins, and are converged to about 5%, except beside narrow peaks and in dips. Those at the Fermi level are averaged over about 0.1 eV, so beside a steep edge they take in its tail.", "The rest of the states lies in shells that aren't named, such as most elements' outer s, or in no orbital, as between the atoms. Most metals' empty p shells aren't projected on, so their neighbours' counts and shares take in part of that weight.", "The d shells of La and Y are wide enough to take in part of the neighbours' states, so their weight in the filled states and at the Fermi level can be too high.", "The f shell of La is empty in the free atom, so its count is mixed in from other states, and its weight in the filled states and at the Fermi level depends much on the projection.", "The remaining notes are on the crystal's structure and ground state.", "r²SCAN puts the magnetic metals Cr, Fe and Co too low in energy beside many of their compounds, so one that has been made can seem unstable, most of all where that element is among its competing phases.", "r²SCAN can give a metal moments that are too large, or that the real one lacks, and can choose the wrong order."], "structure": {"cell": {"a": 10.994, "b": 4.021, "c": 7.031, "beta": 129.07}, "sites": [["La", "2a", 0, 0, 0], ["Y", "2a", 0.1159, 0, 0.5907], ["Co", "2a", 0.3739, 0, 0.2235], ["Co", "2a", 0.7489, 0, 0.3805], ["Ge", "2a", 0.3888, 0, 0.5754], ["Ge", "2a", 0.7295, 0, 0.0178], ["C", "2a", 0.5654, 0, 0.3165]], "relaxed_in": "r²SCAN", "starting_structure": "a calculated one from the Open Quantum Materials Database"}, "values": {"filled_shells": {"La 5d": {"electrons_per_atom": 2.3, "centre_eV": null, "lower_mark_eV": null, "upper_mark_eV": -0.5}, "La 4f": {"electrons_per_atom": 0.2, "centre_eV": -2.13, "lower_mark_eV": -6.1, "upper_mark_eV": -0.3}, "Y 4d": {"electrons_per_atom": 2.0, "centre_eV": null, "lower_mark_eV": null, "upper_mark_eV": -0.4}, "Co 3d": {"electrons_per_atom": 7.8, "centre_eV": -2.43, "lower_mark_eV": -4.5, "upper_mark_eV": -0.9}, "Ge 4s": {"electrons_per_atom": 1.4, "centre_eV": -8.96, "lower_mark_eV": -9.9, "upper_mark_eV": -5.6}, "Ge 4p": {"electrons_per_atom": 3.0, "centre_eV": -3.0, "lower_mark_eV": -5.5, "upper_mark_eV": -1.0}, "C 2p": {"electrons_per_atom": 3.2, "centre_eV": -4.06, "lower_mark_eV": -5.3, "upper_mark_eV": -1.7}}, "states_at_the_fermi_level_per_eV_per_atom": 0.47, "mean_states_per_eV_per_atom_in_ranges_from_the_fermi_level": {"−1.5 to 0 eV": 0.63, "−0.3 to 0 eV": 0.49, "0 to 0.3 eV": 0.51, "0 to 1.5 eV": 0.57}, "shares_at_the_fermi_level_percent": {"Co 3d": 42, "Ge 4p": 15, "Y 4d": 15, "La 5d": 15, "C 2p": 5, "La 4f": 2, "Ge 4s": 1, "the rest": 5}, "states_at_the_fermi_level_per_eV_per_atom_of_its_element": {"La 5d": 0.49, "La 4f": 0.075, "Y 4d": 0.49, "Co 3d": 0.7, "Ge 4s": 0.019, "Ge 4p": 0.26, "C 2p": 0.18}}, "ground_state": {"method": "r²SCAN", "program": "our DFT code", "energy_above_hull_meV_per_atom": 23, "magnetic_order": "antiferromagnetic"}, "notes_on_the_results": {"notes": ["Part of La 5d lies far down, among the s bands, which pull its lower mark down to −8.9 eV, and can pull its centre too, which comes out at −3.00 eV, so neither is given as a value.", "Part of Y 4d lies far down, among the s bands, which pull its lower mark down to −9.1 eV, and can pull its centre too, which comes out at −2.94 eV, so neither is given as a value.", "Within 1.5 eV of the Fermi level the density of states, per eV and atom and averaged over about 0.1 eV, is highest (1.02) at −1.35 eV. Within 1.5 eV of the Fermi level it is lowest (0.36) at +1.40 eV."]}, "run_times": {"this_property": ["Our DFT code, r²SCAN single point with density of states (14 atoms, 245 k-points, 1,440-point k-mesh for the density of states, spin-polarised): 10 min on 16 vCPUs (AMD EPYC)."]}}